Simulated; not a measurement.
{"formula": "Ba12Pd5Cu", "space_group": "C2/m", "property": "electric field gradients and quadrupole couplings", "method": {"name": "r²SCAN+rVV10", "program": "our DFT code", "known_error": "In our tests on 74 crystals, 83 quadrupole couplings of various elements lay typically 10% from the measured ones, and within 25% four times in five, though small ones can be far off."}, "notes": ["The gradients are for atoms at rest. Vzz is the tensor's principal value of largest size. A coupling is the size of eQVzz/h, for the isotope's tabulated quadrupole moment Q (Stone, IAEA, INDC(NDS)-0833, 2021). A site's number counts its element's sites in the structure's order."], "caution": "Some of these results are doubtful; see the notes after them.", "structure": {"cell": {"a": 7.924, "b": 13.726, "c": 15.219, "beta": 79.96}, "sites": [["Ba", "4i", 0.1994, 0, 0.3842], ["Ba", "4i", 0.3723, 0, 0.8844], ["Ba", "8j", 0.1284, 0.1666, 0.114], ["Ba", "8j", 0.2086, 0.3303, 0.3841], ["Pd", "2a", 0, 0, 0], ["Pd", "4g", 0, 0.3339, 0], ["Pd", "4h", 0, 0.1667, 0.5], ["Cu", "2d", 0, 0.5, 0.5]], "relaxed_in": "r²SCAN+rVV10", "starting_structure": "a calculated one from the Alexandria database"}, "values": {"sites": {"Ba1": {"Vzz_1e21_V_per_m2": 1.29, "asymmetry": 0.34, "isotope": "137Ba", "quadrupole_coupling_size_MHz": 7.35, "highest_NQR_line_MHz": 3.75}, "Ba2": {"Vzz_1e21_V_per_m2": null}, "Ba3": {"Vzz_1e21_V_per_m2": null}, "Ba4": {"Vzz_1e21_V_per_m2": 1.28, "asymmetry": 0.33, "isotope": "137Ba", "quadrupole_coupling_size_MHz": 7.31, "highest_NQR_line_MHz": 3.72}, "Pd1": {"Vzz_1e21_V_per_m2": -1.02, "asymmetry": 0.47, "isotope": "105Pd", "quadrupole_coupling_size_MHz": 16.2, "highest_NQR_line_MHz": 4.68}, "Pd2": {"Vzz_1e21_V_per_m2": -0.96, "asymmetry": 0.18, "isotope": "105Pd", "quadrupole_coupling_size_MHz": 15.3, "highest_NQR_line_MHz": 4.57}, "Pd3": {"Vzz_1e21_V_per_m2": null}, "Cu": {"Vzz_1e21_V_per_m2": -0.38, "asymmetry": 0.04, "Vzz_axis": "at 56° to its shortest bond (to Ba)", "isotope": "63Cu", "quadrupole_coupling_size_MHz": 2.0, "highest_NQR_line_MHz": 1.0}}}, "ground_state": {"method": "r²SCAN+rVV10", "program": "our DFT code", "energy_above_hull_meV_per_atom": 20, "magnetic_order": "none"}, "notes_on_the_results": {"notes": ["In 10²¹ V/m², Vzz comes out as −0.15 (asymmetry 0.41) at Ba2, +0.19 (asymmetry 0.60) at Ba3 and −0.07 (asymmetry 0.20) at Pd3. That isn't given as a value, since it changes much with the k-points.", "At Cu, a coarser mesh of k-points changes the gradient by 15%.", "By Löwdin's projections, Cu's d orbitals hold 9.79 electrons, and dxy + dx²−y² − (dxz + dyz)/2 − dz² is 0.00, with z along the axis of Vzz. These counts move charge from anions to cations, so they compare only between sites with like neighbours, and to about 0.03 electron. A positive imbalance makes Vzz more positive, but uneven p orbitals, which aren't counted, often outweigh it.", "The gradient at Pd1 and Pd2 is what is left of large parts that cancel. In our repeats of gradients over 0.3 × 10²¹ V/m² that passed our other checks, our DFT code's and VASP's sizes differed by over a quarter at 3 of 36 sites of Pd and 12 of 55 of Pt.", "At Ba1, Ba4, Pd1 and Pd2, a coarser mesh of k-points may change the gradient by up to a quarter, or by 0.04 × 10²¹ V/m² where it is small."]}, "run_times": {"this_property": ["Our DFT code, r²SCAN+rVV10 single point with electric field gradients, 2 runs (18 atoms): 54 s (120 k-points) and 79 s (256 k-points) on 16 vCPUs (AMD EPYC).", "Our DFT code, r²SCAN+rVV10 single point (18 atoms, 120 k-points): 62 s on 16 vCPUs (AMD EPYC).", "Together these used 52 vCPU-minutes."]}}